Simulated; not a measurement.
{"formula": "ScPt5Ge", "space_group": "P4/mmm", "property": "orbital make-up of the electronic states", "method": {"name": "r²SCAN, with Löwdin's projections of the states", "program": "our DFT code", "known_error": "In our tests on 61 crystals, our DFT code and VASP agreed within 0.05 eV on a centre and 1 point on a share nine times in ten, but another choice of orbitals often changes a share by 10 to 60% of itself, and typically moves a centre by 0.1 eV, or by 0.3 for an early metal's d and 0.7 for a metal's p."}, "notes": ["Our DFT code projects the states on free atoms' orbitals, made orthogonal by Löwdin's method, and our own script averages over energy, so counts and shares are approximate.", "A shell's centre is the mean energy of the middle 80% of its filled states, over all its element's atoms, and its marks are the means around their 10% and 90% points. Its count includes its share of the bonds, so a formally empty shell has one too.", "Energies are from the Fermi level, and states are counted down to −12 eV, or −17 for Sc 3d, Ge 4s and Ge 4p. A shell may have gaps between its marks, so its centre is a mean and needn't be a level. Weight in a distant band can pull a mark far out, and the centre too.", "Densities of states are of both spins, and are converged to about 5%, except beside narrow peaks and in dips. Those at the Fermi level are averaged over about 0.1 eV, so beside a steep edge they take in its tail.", "The rest of the states lies in shells that aren't named, such as most elements' outer s, or in no orbital, as between the atoms. Most metals' empty p shells aren't projected on, so their neighbours' counts and shares take in part of that weight.", "The d shell of Sc is wide enough to take in part of the neighbours' states, so its weight in the filled states and at the Fermi level can be too high.", "These states are calculated without spin–orbit coupling, which would split Pt 5d."], "values": {"filled_shells": {"Sc 3d": {"electrons_per_atom": 1.8, "centre_eV": -2.99, "lower_mark_eV": -5.6, "upper_mark_eV": -0.8}, "Pt 5d": {"electrons_per_atom": 9.0, "centre_eV": -3.25, "lower_mark_eV": -5.5, "upper_mark_eV": -1.1}, "Ge 4s": {"electrons_per_atom": 1.4, "centre_eV": -9.85, "lower_mark_eV": -11.3, "upper_mark_eV": -3.1}, "Ge 4p": {"electrons_per_atom": 2.9, "centre_eV": -4.67, "lower_mark_eV": -7.1, "upper_mark_eV": -1.1}}, "states_at_the_fermi_level_per_eV_per_atom": 0.3, "mean_states_per_eV_per_atom_in_ranges_from_the_fermi_level": {"−1.5 to 0 eV": 0.79, "−0.3 to 0 eV": 0.43, "0 to 0.3 eV": 0.23, "0 to 1.5 eV": 0.21}, "shares_at_the_fermi_level_percent": {"Pt 5d": 69, "Ge 4p": 6, "Sc 3d": 6, "Ge 4s": 1, "the rest": 17}, "states_at_the_fermi_level_per_eV_per_atom_of_its_element": {"Sc 3d": 0.12, "Pt 5d": 0.29, "Ge 4s": 0.027, "Ge 4p": 0.13}}, "structure": {"cell": {"a": 3.975, "c": 7.137}, "sites": [["Sc", "1a", 0, 0, 0], ["Pt", "1c", 0.5, 0.5, 0], ["Pt", "4i", 0, 0.5, 0.2825], ["Ge", "1d", 0.5, 0.5, 0.5]], "relaxed_in": "r²SCAN", "starting_structure": "a calculated one from the Alexandria database"}, "ground_state": {"method": "r²SCAN", "program": "our DFT code", "energy_above_hull_meV_per_atom": 0, "magnetic_order": "none"}, "notes_on_the_results": {"notes": ["Within 1.5 eV of the Fermi level the density of states, per eV and atom and averaged over about 0.1 eV, is highest (1.21) at the lower end of that range. Within 1.5 eV of the Fermi level it is lowest (0.074) at +0.70 eV."]}, "run_times": {"this_property": ["Our DFT code, r²SCAN single point with density of states (7 atoms, 405 k-points, 2,601-point k-mesh for the density of states): 36 s on 4 vCPUs (AMD EPYC)."]}}